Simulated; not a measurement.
{"formula": "EuCoTeO6", "space_group": "P-31c", "property": "refractive index and optical absorption", "method": {"name": "r²SCAN+U by independent particles, moved to HSE06's gap, without excitons, local fields, phonons or spin–orbit coupling", "program": "dft", "known_error": "In our test on pyrite, in which so large a shift was set by d levels, this method put the edge of absorption over 1 eV too high."}, "notes": ["Spin–orbit coupling, which is left out, splits a partly filled f shell, and may change the gap and this spectrum markedly.", "The onsets share the error of HSE06's gap. We have no test on trivalent europium, whose empty 4f level may set the gap, and in our tests on three chalcogenides of divalent europium, whose gaps start from 4f levels, HSE06 was 1 to 1.5 eV narrower than the measured gap.", "Coordinates of k are in the reciprocal axes of the conventional cell.", "The remaining notes are on the crystal's structure and ground state.", "r²SCAN puts Eu's filled 4f levels too high, which narrows the gap of a compound of divalent Eu or closes it, and its volume can be 5% too small. It also binds trivalent Eu too weakly, by about 0.6 eV for each Eu atom beyond its usual error, in our test against measurement.", "Beside the open 4f shell of trivalent Ce, Eu or Yb, the gap in r²SCAN+U usually opens at the 4f levels, and was 4 to 8 times too narrow in our tests on five oxides.", "r²SCAN+U can choose the wrong magnetic order, or give one to a crystal that really has none."], "caution": "Some of these results are doubtful; see the notes after them.", "structure": {"cell": {"a": 5.023, "c": 10.108}, "sites": [["Eu", "2b", 0, 0, 0], ["Co", "2c", "1/3", "2/3", 0.25], ["Te", "2d", "2/3", "1/3", 0.25], ["O", "12i", 0.0027, 0.3693, 0.1443]], "relaxed_in": "r²SCAN+U (U = 2.3 eV on Co)", "starting_structure": "a guess, made by putting other elements into another crystal's structure, and relaxing or resizing it with learned potentials"}, "values": {"refractive_index_at_long_wavelengths": 2.05, "electronic_permittivity": 4.2, "refractive_index_at_589_nm": 2.16, "refractive_index_at_589_nm_by_polarisation": {"across c": 2.15, "along c": 2.16}, "birefringence_at_long_wavelengths": 0.08, "birefringence_at_589_nm": 0.135, "abbe_number": 7.1, "onset_of_direct_absorption_at_1_per_μm_eV": 2.77, "onset_above_band_gap_eV": 0.02, "onset_of_direct_absorption_at_10_per_μm_eV": 2.81, "direct_absorption_at_589_nm_per_μm": 0, "efficiency_of_an_ideal_solar_cell_0.5_μm_thick_by_direct_absorption_percent": 7.5}, "ground_state": {"method": "r²SCAN+U", "program": "dft", "energy_above_hull_meV_per_atom": 0, "magnetic_order": "antiferromagnetic"}, "notes_on_the_results": {"notes": ["The shift to HSE06's gap, of 2.30 eV, is probably set by d or f levels. It would then be false for the other transitions, and this spectrum far from the real one.", "Every transition is moved up by 2.30 eV, which makes the least direct gap 2.77 eV, as in HSE06. The band gap in HSE06 is 2.75 eV, and without phonons nothing is absorbed between the two.", "The transition across r²SCAN+U's least direct gap, at a point near k = (0.41, 0.13, 0.27), is forbidden or nearly so: its Kane energy 2|p|²/m is under 0.01 eV. No transition at that point up to 3.0 eV higher has a mean Kane energy of 1 eV. But absorption is strong just above that gap, so the transition across the least direct gap doesn't describe the edge.", "The polarisations' onsets lie close together: their spread, from where one reaches 1 per μm to where all do, is 0.02 eV.", "Up to 10 eV, the mean ε₂, smoothed by 0.1 eV, has 5 peaks, of which the lowest in energy and the most prominent are 2.7 at 3.1 eV, 3.4 at 6.9 eV, 4.2 at 7.8 eV and 4.6 at 8.9 eV.", "Sunlight (AM1.5G) offers 3.5 mA/cm² above the band gap of 2.75 eV, of which a film 500 nm thick on a mirror, with no reflection at its front, absorbs 3.3. With only the radiative loss of a perfect absorber with that gap, a film's efficiency would be 7.5%. That is as uncertain as the absorption near the edge.", "The shift exceeds the gap that it corrects, so the strength of the absorption near the edge is uncertain. Where that absorption is strong, the index is uncertain too, even at long wavelengths. In a magnet one shift for all transitions is crude, and those within an ion's own shell, which colour many such crystals, are missing. Its magnetic order, with its orbitals, has less symmetry than the given structure, and so adds to any difference between polarisations. Domains, or warmth, would average that part out. If p, d or f levels of Te form a band edge, spin–orbit coupling mixes them, which can brighten a weak or forbidden transition, though not one that parity forbids. r²SCAN+U misplaces the f levels of Eu, so the transitions from or to them are unreliable.", "The order of its spins splits polarisations that the given structure makes alike, so the spread of the onsets is unsure, and the birefringence may owe something to that order.", "If this gap lies between the filled and the empty d levels of Co, HSE06 may overstate it, since in pyrite it sets such levels over 1 eV farther apart than GW does (Zhang and Jiang, 2021, Front. Chem. 9, 747972). The onsets would then be too high, and the index too low.", "The remaining notes are on the crystal's structure and ground state.", "Its Eu has a moment of about 6 μB, which marks it as trivalent, or nearly so. The real trivalent ion has no moment in its ground state, since its orbital moment, which is left out here, cancels its spin. r²SCAN+U also puts its one empty majority-spin 4f level at or just above the Fermi level, which closes any real gap or makes it far too narrow.", "A distortion to a lower symmetry strains the crystal by up to 0.5% and shifts atoms by up to 0.01 Å, which is averaged out in the structure that is given."]}, "run_times": {"this_property": ["HSE06 single point with band energies (18 atoms, 30 k-points, bands at 8 k-points, spin-polarised): 3.2 min on 16 vCPUs (Intel Xeon).", "r²SCAN+U single point with independent-particle optics (18 atoms, 180 k-points, 90-point k-mesh for the optics, 170 bands, k·p interpolation between the k-points, spin-polarised): 79 s on 16 vCPUs (Intel Xeon).", "r²SCAN+U single point with independent-particle optics, with its SCF unconverged, 2 runs (18 atoms, 180 k-points, 1 k-point for the optics, 55 empty bands, spin-polarised): 5.8 to 6.3 min each on 16 vCPUs.", "r²SCAN+U single point with independent-particle optics (18 atoms, 180 k-points, 1 k-point for the optics, 55 empty bands, spin-polarised): 13 min on 32 vCPUs (Intel Xeon).", "Together these used 12 vCPU-hours."]}}